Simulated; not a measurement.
{"formula": "HfZr2AgN", "space_group": "P4/mmm", "property": "optical response and colour of a metal", "method": {"name": "r²SCAN", "program": "dft", "known_error": "In our tests on 21 metals, its reflectance near 633 nm missed the measured one by 4 percentage points in the median, but by 19 to 28 in copper, TiN and AuAl₂, and in an earlier test by 38 in VN."}, "notes": ["The spectrum is that of independent particles, without local fields or spin–orbit coupling. The free electrons' damping isn't calculated, but taken as 0.1 eV. The transitions between bands are smeared by 0.1 eV, and their lifetimes, which would smooth peaks and dips, are left out.", "A reflectance is a flat surface's at normal incidence, and the colour is that of its mirror reflection in daylight. They and ε are means over polarisations. The film is free-standing and has that mean ε, and the sunlight is AM1.5G. The sphere is far smaller than the wavelength, and a value for a range is a mean over photon energy. The dip is the lowest clear local minimum from 390 to 750 nm, and its place is only rough.", "r²SCAN puts the filled d bands of Ag too high, so any transitions from them begin too low, in a true metal by some tenths of an eV.", "The lowest plasmon is taken as the first energy at which ε₁ rises through zero with an ε₂ under 2, or under 5 if that zero is sharp. The strongest peak of energy loss can lie far higher. Over 8 eV ε₁ often grazes zero, so the plasmon can be many eV wide, and another zero could have counted. Its energy hasn't been tested against measurement."], "values": {"unscreened_plasma_energy_of_free_electrons_eV": 4.03, "least_unscreened_plasma_energy_over_polarisations_eV": 3.84, "polarisation_of_plasmon_and_onset": "none, as they are those of the mean ε", "lowest_plasmon_eV": 15.36, "interband_onset_eV": null, "reflectance_percent": {"450 nm": 51, "550 nm": 49, "633 nm": 52, "650 nm": 52}, "permittivity_at_633_nm": {"ε1": 3.5, "ε2": 21}, "dip_in_reflectance": {"wavelength_nm": 560, "reflectance_percent": 48}, "interband_ε2": {"0.5 eV": 1.7, "0.75 eV": 13, "1 eV": 27, "1.25 eV": 22, "1.5 eV": 20, "2 eV": 20, "3 eV": 17, "5 eV": 5.5}, "colour_CIELAB": {"L*": 76, "a*": 2, "b*": -1, "C*": 2}, "sunlight_absorbed_by_an_opaque_piece_percent": 48, "daylight_through_a_10_nm_film_percent": 24, "width_of_hyperbolic_range_eV": 0.0, "absorption_of_a_small_sphere_in_water_um2_per_um3": {"400 to 700 nm": 13, "700 to 1350 nm": 5.3}, "mean_interband_ε2_from_800_to_2500_nm": 18}, "structure": {"cell": {"a": 4.469, "c": 4.4}, "sites": [["Hf", "1a", 0, 0, 0], ["Zr", "2e", 0, 0.5, 0.5], ["Ag", "1c", 0.5, 0.5, 0], ["N", "1b", 0, 0, 0.5]], "relaxed_in": "r²SCAN", "starting_structure": "a calculated one from the Alexandria database"}, "ground_state": {"method": "r²SCAN", "program": "dft", "energy_above_hull_meV_per_atom": 68, "magnetic_order": "none"}, "notes_on_the_results": {"notes": ["The free electrons' plasma energy is 4.03 eV (4.1 across c and 3.8 along c). The mean ε₁ first rises through zero at 0.65 eV, but with an ε₂ of 12 that is too damped to count as a plasmon. The lowest zero that is sharp, or has little loss, is the plasmon at 15.36 eV.", "Up to 8 eV, the mean ε₂ of the transitions between bands has local peaks of 27 at 1.0 eV, 8.8 at 4.1 eV, 8.3 at 5.8 eV and 7.3 at 7.5 eV. It is already over 1 at 0.3 eV, the lowest energy that is looked at, so no onset is given. A clear window, in which it stays under 1 just above the plasmon, is looked for only where the plasmon lies under 5 eV.", "Between 0.5 and 5 eV, a small sphere of it in water absorbs with its most prominent peak at 4.52 eV, where its cross-section for each volume is 64 μm² per μm³ and ε is −1.2 + 6.2i for the polarisation that absorbs most. The sphere's plasmon needs ε₁ near −3.5 and a small ε₂.", "From 5.84 eV to 6.39 eV, ε₁ is negative for one polarisation and positive for another, and that is the widest of several such stretches. But to count as hyperbolic it has to be larger in size than ε₂ in both, and no such range is 0.05 eV wide. Within that stretch it comes nearest at 5.96 eV, where ε is −1.1 + 7.7i across c and 1.1 + 7.5i along c."]}, "run_times": {"this_property": ["r²SCAN single point with independent-particle optics (5 atoms, 686 k-points, 80 bands, k·p interpolation between the k-points): 48 s on 4 vCPUs (AMD EPYC)."]}}